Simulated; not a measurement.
{"formula": "Hg2Se2Br", "space_group": "P-1", "property": "electric field gradients and quadrupole couplings", "method": {"name": "r²SCAN+rVV10", "program": "dft", "known_error": "These runs use's own PAW data, which differ from the ground state's."}, "notes": ["The gradients are for atoms at rest. Vzz is the tensor's principal value of largest size. A coupling is the size of eQVzz/h, for the isotope's tabulated quadrupole moment Q (Stone, IAEA, INDC(NDS)-0833, 2021). A site's number counts its element's sites in the structure's order.", "Spin–orbit coupling is left out, which can move the gradients at and beside Hg. In our tests it moved some heavy elements' by next to nothing, and Bi's in Bi₂Se₃ by over half.", "The remaining notes are on the crystal's structure and ground state.", "Without spin–orbit coupling, a narrow gap in r²SCAN+rVV10 of a compound of Sb, Te, Hg or Tl can be too wide as well as too narrow."], "values": {"sites": {"Hg1": {"Vzz_1e21_V_per_m2": -33.8, "asymmetry": 0.18, "Vzz_axis": "towards a neighbouring Se", "isotope": "201Hg", "quadrupole_coupling_size_MHz": 317, "highest_NQR_line_MHz": 159}, "Hg2": {"Vzz_1e21_V_per_m2": -50.6, "asymmetry": 0.17, "Vzz_axis": "towards a neighbouring Se", "isotope": "201Hg", "quadrupole_coupling_size_MHz": 474, "highest_NQR_line_MHz": 238}, "Se1": {"Vzz_1e21_V_per_m2": -19.4, "asymmetry": 0.6}, "Se2": {"Vzz_1e21_V_per_m2": 31.2, "asymmetry": 0.4}, "Br": {"Vzz_1e21_V_per_m2": 10.2, "asymmetry": 0.75, "isotope": "79Br", "quadrupole_coupling_size_MHz": 75.8, "highest_NQR_line_MHz": 41.3}}}, "structure": {"cell": {"a": 6.336, "b": 6.8, "c": 7.662, "alpha": 94.01, "beta": 113.19, "gamma": 109.09}, "sites": [["Hg", "2i", 0.0803, 0.2826, 0.1099], ["Hg", "2i", 0.2967, 0.2545, 0.7278], ["Se", "2i", 0.104, 0.9096, 0.2498], ["Se", "2i", 0.387, 0.6053, 0.407], ["Br", "2i", 0.356, 0.718, 0.8608]], "relaxed_in": "r²SCAN+rVV10", "starting_structure": "a calculated one from the Alexandria database"}, "ground_state": {"method": "r²SCAN+rVV10", "program": "dft", "energy_above_hull_meV_per_atom": 47, "magnetic_order": "none"}, "notes_on_the_results": {"notes": ["We haven't compared a gradient at Hg1 and Hg2 with measurement, so the known error doesn't cover it."]}, "run_times": {"this_property": ["r²SCAN+rVV10 single point with electric field gradients (10 atoms, 150 k-points): 31 s on 4 vCPUs (Intel Xeon)."]}}